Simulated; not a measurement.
{"material": "amorphous Zr₁O₁.₄₅N₀.₃₆ on InGaSb₂", "family": "amorphous insulators on silicon, germanium and other cubic channels", "design": {"channel": "InGaSb2", "host": "Zr", "guest": null, "share": 0.4, "nitrogen": 0.2}, "what": "one periodic stack of amorphous Zr₁O₁.₄₅N₀.₃₆ and InGaSb₂(001), with two interfaces", "formula": "Ga24In24Zr59N24O94Sb40", "method": "A stack is periodic, with two abrupt interfaces on InGaSb₂(001), and has no native oxide, interlayer, hydrogen or fixed charge. Both of the channel's faces end in Ga and In. The insulator has just enough extra anions to take the electrons of the faces' cut bonds. The channel is an unstrained, ordered cell of eight atoms, and not a random alloy. The insulator was melted and quenched between the faces by the learned potential PET-MAD, with every mass set to 25 u, under restraints that keep the channel whole, its back bonds free of anions, the anions apart and the film unpolarised. Then r²SCAN relaxed it for up to about eight steps at one k-point, with the channel's inner planes held, and lined up the two sides by the potentials at their atoms. The insulator's edges are medians over 6 cells of the glass alone, which PET-MAD quenched and r²SCAN relaxed. They are from PBE0 with 1/ε∞ of exact exchange, in one snapshot of PET-MAD's zero-point and 300 K vibrations. The channel's edges are HSE06's at r²SCAN's lattice, with the valence edge raised as spin–orbit coupling raises r²SCAN's. The code is our DFT code, but for the channel's lattice and spin–orbit shift and the glass's ε∞, which are VASP's.", "check_against_measurements": {"summary": "This method failed its check, against internal photoemission from one group on 12 channels and photoemission from seven groups on silicon. Between channels, a change in the insulator's conduction edge over the channel's valence edge was 0.68 eV off (root mean square), where 0.5 was allowed and predicting no change gives 0.70. A change of insulator was 0.69 eV off for electrons, against 0.64, and 0.87 for holes, against 0.92. Without silica, both were about twice as far off as predicting no change. Against internal photoemission, the conduction edges of insulators other than silica lay 0.5 eV too low on silicon, on average, and 0.5 eV too high on germanium. Barriers for holes were 0.7 eV too high on average, and Al₂O₃'s and HfO₂'s on silicon 0.9 to 2.3 eV too high. Nine of the alloy channels weren't compared, SiGe among them. The channel's gap, which the barrier for electrons subtracts, is unchecked, as are the density, the permittivity and the bonds.", "properties": {}}, "caveats": ["The potential feels no long-range field, and it sets where the ions near the interface end up, and so the interface's dipole. Melting eight pairs again in r²SCAN moved their mean barriers by up to 0.7 eV, and the standard errors leave that out.", "A stack has a gap if r²SCAN gives it over 0.3 eV at its one k-point. The others are averaged in, and the mean is unsound if they are the majority.", "By our own rule, a cell is partly crystallised if its cations' strongest Bragg peak is over half a perfect crystal's. Glassy ones have 0.15 to 0.4 of it, and some lie between.", "The hybrid's gaps of these glasses can miss those of real films by about 2 eV either way. Silica's is 9.9 eV against a measured 8.9 (Afanas'ev and Stesmans, 2000)."], "caution": "Some of these results are doubtful; see the notes after them.", "this_stack": {"electron_barrier_ev": 2.118, "hole_barrier_ev": 1.901, "r2scan_gap_at_one_k_point_ev": 0.91}, "mean_of_all_stacks": {"electron_barrier_ev": 2.057, "hole_barrier_ev": 1.962, "percent_with_a_gap": 100.0}, "partly_crystallised": false, "strongest_bragg_peak_of_the_cations": 0.256, "mean_atom_of_the_channel_faces": {"bonds_to_insulator_anions": 2.062, "bonds_to_insulator_cations": 0.0, "bonds_along_the_face": 0.0, "share_with_under_four_bonds": 0.25}, "largest_force_left_ev_angstrom": 0.07, "quench_ps": 13.8, "structure_from_learned_potential": {"lattice_angstrom": [[12.697, 0.0, 0.0], [0.0, 12.697, 0.0], [0.0, 0.0, 32.559]], "sites_fractional": [["Ga", 0.9373, 0.9772, 0.496], ["In", 0.2788, 0.255, 0.5049], ["Ga", 0.0607, 0.5052, 0.4902], ["In", 0.2176, 0.7145, 0.4841], ["Ga", 0.5157, 0.0118, 0.4737], ["In", 0.7876, 0.2665, 0.5004], ["Ga", 0.5484, 0.5313, 0.4763], ["In", 0.7671, 0.7419, 0.4759], ["Sb", 0.1423, 0.3603, 0.4406], ["Sb", 0.3771, 0.1337, 0.4392], ["Sb", 0.1057, 0.8819, 0.4474], ["Sb", 0.3901, 0.6312, 0.438], ["Sb", 0.6361, 0.3648, 0.4428], ["Sb", 0.8812, 0.128, 0.4416], ["Sb", 0.6242, 0.8717, 0.4331], ["Sb", 0.9102, 0.6081, 0.4398], ["Ga", 0.0077, 0.2523, 0.3922], ["In", 0.2444, 0.9964, 0.3924], ["Ga", 0.0052, 0.7521, 0.3922], ["In", 0.2529, 0.5004, 0.3904], ["Ga", 0.5024, 0.2517, 0.3909], ["In", 0.7554, 0.0062, 0.3886], ["Ga", 0.4999, 0.7517, 0.3876], ["In", 0.7567, 0.5009, 0.3916], ["Sb", 0.1164, 0.125, 0.3412], ["Sb", 0.3836, 0.375, 0.3412], ["Sb", 0.1164, 0.625, 0.3412], ["Sb", 0.3836, 0.875, 0.3412], ["Sb", 0.6164, 0.125, 0.3412], ["Sb", 0.8836, 0.375, 0.3412], ["Sb", 0.6164, 0.625, 0.3412], ["Sb", 0.8836, 0.875, 0.3412], ["Ga", 0.0, 0.0, 0.2925], ["In", 0.25, 0.25, 0.2925], ["Ga", 0.0, 0.5, 0.2925], ["In", 0.25, 0.75, 0.2925], ["Ga", 0.5, 0.0, 0.2925], ["In", 0.75, 0.25, 0.2925], ["Ga", 0.5, 0.5, 0.2925], ["In", 0.75, 0.75, 0.2925], ["Sb", 0.1164, 0.375, 0.2437], ["Sb", 0.3836, 0.125, 0.2437], ["Sb", 0.1164, 0.875, 0.2437], ["Sb", 0.3836, 0.625, 0.2437], ["Sb", 0.6164, 0.375, 0.2437], ["Sb", 0.8836, 0.125, 0.2437], ["Sb", 0.6164, 0.875, 0.2437], ["Sb", 0.8836, 0.625, 0.2437], ["Ga", 0.0, 0.25, 0.195], ["In", 0.25, 0.0, 0.195], ["Ga", 0.0, 0.75, 0.195], ["In", 0.25, 0.5, 0.195], ["Ga", 0.5, 0.25, 0.195], ["In", 0.75, 0.0, 0.195], ["Ga", 0.5, 0.75, 0.195], ["In", 0.75, 0.5, 0.195], ["Sb", 0.1164, 0.125, 0.1462], ["Sb", 0.3836, 0.375, 0.1462], ["Sb", 0.1164, 0.625, 0.1462], ["Sb", 0.3836, 0.875, 0.1462], ["Sb", 0.6164, 0.125, 0.1462], ["Sb", 0.8836, 0.375, 0.1462], ["Sb", 0.6164, 0.625, 0.1462], ["Sb", 0.8836, 0.875, 0.1462], ["Ga", 0.9967, 0.0045, 0.0982], ["In", 0.2427, 0.2572, 0.096], ["Ga", 0.0002, 0.4995, 0.0996], ["In", 0.2508, 0.7479, 0.0965], ["Ga", 0.4966, 0.0084, 0.0996], ["In", 0.7547, 0.2431, 0.0928], ["Ga", 0.4985, 0.5021, 0.0961], ["In", 0.7421, 0.7569, 0.0982], ["Sb", 0.1219, 0.4028, 0.0447], ["Sb", 0.392, 0.1426, 0.0503], ["Sb", 0.1139, 0.8777, 0.0522], ["Sb", 0.3726, 0.6191, 0.0415], ["Sb", 0.6246, 0.3921, 0.0456], ["Sb", 0.9127, 0.137, 0.0457], ["Sb", 0.6215, 0.8972, 0.0498], ["Sb", 0.8833, 0.6271, 0.0558], ["Ga", 0.997, 0.3348, 0.9852], ["In", 0.2692, 0.9913, 0.0112], ["Ga", 0.9952, 0.7483, 0.0048], ["In", 0.1977, 0.5565, 0.9837], ["Ga", 0.4756, 0.3017, 0.0021], ["In", 0.7935, 0.9933, 0.0024], ["Ga", 0.4622, 0.7954, 0.0179], ["In", 0.7816, 0.5115, 0.9939], ["O", 0.4962, 0.0604, 0.9418], ["N", 0.1517, 0.5988, 0.5192], ["Zr", 0.9398, 0.9254, 0.8613], ["Zr", 0.8273, 0.1264, 0.5816], ["N", 0.5937, 0.3805, 0.6758], ["Zr", 0.3914, 0.4294, 0.8956], ["Zr", 0.8501, 0.8592, 0.5736], ["O", 0.2942, 0.4026, 0.5397], ["Zr", 0.2708, 0.2243, 0.8352], ["Zr", 0.6908, 0.4272, 0.6214], ["N", 0.8917, 0.2486, 0.5498], ["Zr", 0.9825, 0.5867, 0.9204], ["N", 0.2352, 0.9381, 0.7507], ["N", 0.3564, 0.582, 0.8707], ["O", 0.37, 0.1495, 0.7902], ["N", 0.5983, 0.6022, 0.6148], ["O", 0.4078, 0.2765, 0.7141], ["O", 0.5553, 0.4477, 0.8804], ["O", 0.372, 0.9527, 0.674], ["O", 0.3811, 0.8779, 0.9835], ["O", 0.9573, 0.3617, 0.7366], ["O", 0.556, 0.8645, 0.622], ["O", 0.4367, 0.2508, 0.5373], ["Zr", 0.806, 0.3005, 0.7692], ["Zr", 0.2079, 0.8819, 0.8113], ["N", 0.4177, 0.2794, 0.8641], ["O", 0.0507, 0.4251, 0.5404], ["O", 0.7533, 0.2349, 0.828], ["Zr", 0.9004, 0.5609, 0.8217], ["Zr", 0.706, 0.0822, 0.8245], ["O", 0.4564, 0.5854, 0.6805], ["O", 0.11, 0.6257, 0.8834], ["Zr", 0.9181, 0.1976, 0.8562], ["O", 0.6392, 0.2235, 0.8989], ["Zr", 0.3101, 0.6242, 0.6537], ["O", 0.7566, 0.7803, 0.7512], ["N", 0.5486, 0.1197, 0.6857], ["O", 0.5081, 0.5144, 0.5324], ["O", 0.7939, 0.3125, 0.6442], ["O", 0.5611, 0.159, 0.812], ["O", 0.4874, 0.8299, 0.8966], ["Zr", 0.8194, 0.7913, 0.9361], ["O", 0.7637, 0.5163, 0.5792], ["N", 0.1598, 0.5802, 0.6256], ["Zr", 0.4573, 0.0245, 0.8231], ["O", 0.7738, 0.4432, 0.7372], ["Zr", 0.6325, 0.0007, 0.6414], ["Zr", 0.6323, 0.6831, 0.7899], ["O", 0.1415, 0.3667, 0.6066], ["Zr", 0.0446, 0.2758, 0.5675], ["Zr", 0.6435, 0.0649, 0.9228], ["N", 0.2274, 0.209, 0.8987], ["Zr", 0.3018, 0.3791, 0.7456], ["O", 0.3744, 0.755, 0.6337], ["O", 0.1964, 0.0691, 0.8179], ["O", 0.5758, 0.6793, 0.8527], ["O", 0.7479, 0.0213, 0.7712], ["O", 0.0882, 0.787, 0.7688], ["Zr", 0.6435, 0.9104, 0.7441], ["O", 0.5898, 0.591, 0.7436], ["N", 0.8363, 0.1887, 0.7137], ["Zr", 0.2127, 0.5662, 0.8397], ["Zr", 0.141, 0.3502, 0.9067], ["O", 0.1542, 0.8071, 0.6056], ["O", 0.0661, 0.5065, 0.8103], ["O", 0.3751, 0.4887, 0.6132], ["O", 0.1205, 0.9394, 0.9426], ["O", 0.7741, 0.525, 0.6621], ["O", 0.9291, 0.7047, 0.5888], ["O", 0.9203, 0.0097, 0.5528], ["O", 0.2424, 0.3996, 0.8575], ["Zr", 0.4423, 0.3991, 0.566], ["O", 0.246, 0.7191, 0.8196], ["O", 0.8857, 0.4005, 0.8113], ["O", 0.4069, 0.2767, 0.6274], ["O", 0.885, 0.8476, 0.9897], ["O", 0.4467, 0.4453, 0.7546], ["O", 0.7356, 0.5917, 0.8199], ["N", 0.0951, 0.6869, 0.9659], ["N", 0.6012, 0.999, 0.8634], ["Zr", 0.9121, 0.0731, 0.7503], ["Zr", 0.3817, 0.9291, 0.9218], ["Zr", 0.2015, 0.1083, 0.7568], ["O", 0.9233, 0.7298, 0.8295], ["O", 0.2687, 0.1366, 0.6995], ["O", 0.9151, 0.8703, 0.633], ["O", 0.3681, 0.8858, 0.8209], ["O", 0.015, 0.0748, 0.8834], ["Zr", 0.4324, 0.3998, 0.6652], ["Zr", 0.9152, 0.7818, 0.7746], ["O", 0.9348, 0.8965, 0.7242], ["O", 0.9634, 0.7978, 0.9093], ["Zr", 0.04, 0.351, 0.7917], ["N", 0.9381, 0.1924, 0.7919], ["N", 0.425, 0.3183, 0.9507], ["O", 0.7448, 0.9654, 0.5945], ["O", 0.9896, 0.1787, 0.6245], ["O", 0.8605, 0.8542, 0.509], ["O", 0.0989, 0.8776, 0.8573], ["O", 0.4931, 0.0644, 0.6073], ["Zr", 0.1827, 0.4948, 0.5674], ["N", 0.6441, 0.2564, 0.7439], ["O", 0.7039, 0.1602, 0.5411], ["O", 0.2489, 0.4511, 0.9354], ["O", 0.7089, 0.4618, 0.9379], ["Zr", 0.6041, 0.6487, 0.5541], ["O", 0.4587, 0.6954, 0.7913], ["Zr", 0.896, 0.5277, 0.7053], ["Zr", 0.5827, 0.3065, 0.8469], ["Zr", 0.1383, 0.122, 0.6603], ["O", 0.9652, 0.4335, 0.6601], ["O", 0.261, 0.0836, 0.6228], ["Zr", 0.5517, 0.7184, 0.6529], ["O", 0.3317, 0.9183, 0.5701], ["O", 0.7316, 0.1496, 0.9647], ["O", 0.0758, 0.5426, 0.7116], ["O", 0.6562, 0.6229, 0.4939], ["O", 0.9136, 0.6232, 0.7586], ["N", 0.2809, 0.4534, 0.6916], ["Zr", 0.6823, 0.229, 0.6816], ["Zr", 0.4154, 0.6047, 0.7439], ["O", 0.7121, 0.741, 0.6581], ["O", 0.0689, 0.2337, 0.9522], ["O", 0.1036, 0.2776, 0.6809], ["N", 0.1945, 0.2825, 0.7794], ["Zr", 0.1294, 0.4369, 0.6633], ["O", 0.1374, 0.9591, 0.66], ["O", 0.2839, 0.0615, 0.9511], ["Zr", 0.0513, 0.7118, 0.6301], ["O", 0.5076, 0.7658, 0.5437], ["Zr", 0.1282, 0.7997, 0.9152], ["O", 0.7339, 0.7441, 0.5681], ["O", 0.8255, 0.0608, 0.8655], ["O", 0.2848, 0.8166, 0.8987], ["Zr", 0.6372, 0.8314, 0.8701], ["Zr", 0.1577, 0.6536, 0.7405], ["O", 0.6285, 0.8404, 0.8075], ["Zr", 0.5555, 0.1658, 0.5634], ["Zr", 0.8296, 0.8326, 0.681], ["Zr", 0.2682, 0.903, 0.6242], ["N", 0.0643, 0.0749, 0.7235], ["O", 0.7937, 0.8583, 0.8763], ["N", 0.7163, 0.9462, 0.6902], ["O", 0.9104, 0.6718, 0.6702], ["N", 0.2991, 0.6985, 0.7161], ["O", 0.1491, 0.2013, 0.5367], ["O", 0.2652, 0.5373, 0.7737], ["N", 0.86, 0.5534, 0.8828], ["O", 0.8535, 0.354, 0.9868], ["O", 0.871, 0.6464, 0.9606], ["Zr", 0.1282, 0.0977, 0.9264], ["O", 0.529, 0.8, 0.7164], ["N", 0.5305, 0.0276, 0.5282], ["Zr", 0.3879, 0.182, 0.9197], ["O", 0.6313, 0.3976, 0.8022], ["O", 0.9338, 0.941, 0.8016], ["O", 0.1045, 0.7537, 0.6891], ["N", 0.4965, 0.9906, 0.7585], ["Zr", 0.6133, 0.4277, 0.74], ["O", 0.691, 0.7047, 0.9156], ["Zr", 0.0982, 0.9021, 0.7153], ["Zr", 0.7943, 0.6383, 0.6171], ["Zr", 0.7506, 0.2981, 0.9399], ["Zr", 0.4032, 0.7251, 0.8515], ["Zr", 0.5084, 0.1675, 0.7456], ["Zr", 0.9362, 0.2779, 0.6757], ["Zr", 0.3914, 0.887, 0.7274], ["Zr", 0.4838, 0.9084, 0.5667], ["O", 0.8628, 0.2855, 0.9026], ["O", 0.0528, 0.2993, 0.8555], ["O", 0.5861, 0.336, 0.5847], ["O", 0.7173, 0.9311, 0.9464], ["O", 0.6954, 0.1434, 0.6233], ["O", 0.0306, 0.4425, 0.9422], ["Zr", 0.6928, 0.5642, 0.8847], ["O", 0.3732, 0.0465, 0.8765], ["Zr", 0.3965, 0.1345, 0.6559]]}, "structure_after_r2scan": {"lattice_angstrom": [[12.697, 0.0, 0.0], [0.0, 12.697, 0.0], [0.0, 0.0, 32.559]], "sites_fractional": [["Ga", 0.9326, 0.978, 0.4972], ["In", 0.2685, 0.2449, 0.5041], ["Ga", 0.0514, 0.5032, 0.487], ["In", 0.2138, 0.7116, 0.4845], ["Ga", 0.5135, 0.0065, 0.4725], ["In", 0.7717, 0.2543, 0.4986], ["Ga", 0.5324, 0.5203, 0.4746], ["In", 0.7606, 0.7303, 0.4871], ["Sb", 0.138, 0.3569, 0.4397], ["Sb", 0.3759, 0.1315, 0.4385], ["Sb", 0.1028, 0.879, 0.4479], ["Sb", 0.3842, 0.6314, 0.4367], ["Sb", 0.629, 0.3601, 0.4415], ["Sb", 0.88, 0.1252, 0.4412], ["Sb", 0.6263, 0.8612, 0.4369], ["Sb", 0.9012, 0.6106, 0.4416], ["Ga", 0.0057, 0.2509, 0.3914], ["In", 0.2422, 0.9937, 0.3931], ["Ga", 0.0013, 0.7501, 0.3928], ["In", 0.2499, 0.4979, 0.3902], ["Ga", 0.4999, 0.2492, 0.3902], ["In", 0.7503, 0.0, 0.3902], ["Ga", 0.5002, 0.7516, 0.388], ["In", 0.7539, 0.4989, 0.3924], ["Sb", 0.1164, 0.125, 0.3412], ["Sb", 0.3836, 0.375, 0.3412], ["Sb", 0.1164, 0.625, 0.3412], ["Sb", 0.3836, 0.875, 0.3412], ["Sb", 0.6164, 0.125, 0.3412], ["Sb", 0.8836, 0.375, 0.3412], ["Sb", 0.6164, 0.625, 0.3412], ["Sb", 0.8836, 0.875, 0.3412], ["Ga", 0.0, 0.0, 0.2925], ["In", 0.25, 0.25, 0.2925], ["Ga", 0.0, 0.5, 0.2925], ["In", 0.25, 0.75, 0.2925], ["Ga", 0.5, 0.0, 0.2925], ["In", 0.75, 0.25, 0.2925], ["Ga", 0.5, 0.5, 0.2925], ["In", 0.75, 0.75, 0.2925], ["Sb", 0.1164, 0.375, 0.2437], ["Sb", 0.3836, 0.125, 0.2437], ["Sb", 0.1164, 0.875, 0.2437], ["Sb", 0.3836, 0.625, 0.2437], ["Sb", 0.6164, 0.375, 0.2437], ["Sb", 0.8836, 0.125, 0.2437], ["Sb", 0.6164, 0.875, 0.2437], ["Sb", 0.8836, 0.625, 0.2437], ["Ga", 0.0, 0.25, 0.195], ["In", 0.25, 0.0, 0.195], ["Ga", 0.0, 0.75, 0.195], ["In", 0.25, 0.5, 0.195], ["Ga", 0.5, 0.25, 0.195], ["In", 0.75, 0.0, 0.195], ["Ga", 0.5, 0.75, 0.195], ["In", 0.75, 0.5, 0.195], ["Sb", 0.1164, 0.125, 0.1462], ["Sb", 0.3836, 0.375, 0.1462], ["Sb", 0.1164, 0.625, 0.1462], ["Sb", 0.3836, 0.875, 0.1462], ["Sb", 0.6164, 0.125, 0.1462], ["Sb", 0.8836, 0.375, 0.1462], ["Sb", 0.6164, 0.625, 0.1462], ["Sb", 0.8836, 0.875, 0.1462], ["Ga", 0.9945, 0.006, 0.0976], ["In", 0.2426, 0.2577, 0.0955], ["Ga", 0.999, 0.4997, 0.0987], ["In", 0.2465, 0.7514, 0.0955], ["Ga", 0.4991, 0.0058, 0.0997], ["In", 0.7495, 0.2471, 0.0926], ["Ga", 0.4931, 0.5056, 0.0954], ["In", 0.743, 0.7545, 0.0973], ["Sb", 0.1126, 0.3939, 0.0428], ["Sb", 0.3948, 0.1418, 0.0507], ["Sb", 0.1084, 0.8797, 0.0488], ["Sb", 0.3621, 0.617, 0.0394], ["Sb", 0.6141, 0.3913, 0.0439], ["Sb", 0.9005, 0.1335, 0.0447], ["Sb", 0.6138, 0.8893, 0.0482], ["Sb", 0.8799, 0.6221, 0.0532], ["Ga", 0.9844, 0.3187, 0.9845], ["In", 0.2719, 0.9931, 0.0122], ["Ga", 0.9878, 0.747, 0.0022], ["In", 0.1843, 0.5465, 0.9814], ["Ga", 0.4666, 0.2962, 0.9989], ["In", 0.7769, 0.9892, 0.0006], ["Ga", 0.452, 0.7909, 0.0141], ["In", 0.7692, 0.5024, 0.9923], ["O", 0.4776, 0.0544, 0.94], ["N", 0.1452, 0.592, 0.5166], ["Zr", 0.9212, 0.909, 0.859], ["Zr", 0.8131, 0.1278, 0.5832], ["N", 0.5823, 0.3699, 0.6726], ["Zr", 0.3757, 0.4188, 0.892], ["Zr", 0.8376, 0.8577, 0.5731], ["O", 0.2809, 0.3936, 0.5378], ["Zr", 0.2551, 0.2144, 0.8325], ["Zr", 0.6837, 0.4104, 0.6184], ["N", 0.8735, 0.2475, 0.5492], ["Zr", 0.9667, 0.5728, 0.9203], ["N", 0.2146, 0.9297, 0.7466], ["N", 0.3408, 0.5675, 0.8648], ["O", 0.3523, 0.1377, 0.7885], ["N", 0.5847, 0.6028, 0.6101], ["O", 0.3897, 0.2611, 0.7098], ["O", 0.5417, 0.4366, 0.8767], ["O", 0.3543, 0.9432, 0.6727], ["O", 0.3669, 0.8717, 0.9806], ["O", 0.9444, 0.3488, 0.7353], ["O", 0.5368, 0.8565, 0.6184], ["O", 0.4237, 0.2427, 0.5368], ["Zr", 0.7855, 0.2926, 0.7697], ["Zr", 0.1885, 0.8727, 0.8071], ["N", 0.4027, 0.2686, 0.8614], ["O", 0.0387, 0.4203, 0.536], ["O", 0.7351, 0.2228, 0.8273], ["Zr", 0.8852, 0.5538, 0.8202], ["Zr", 0.6895, 0.0695, 0.8235], ["O", 0.4408, 0.5771, 0.6776], ["O", 0.0914, 0.6154, 0.8806], ["Zr", 0.9064, 0.179, 0.8565], ["O", 0.6229, 0.2136, 0.8981], ["Zr", 0.2925, 0.6148, 0.6512], ["O", 0.738, 0.7717, 0.7479], ["N", 0.5301, 0.1072, 0.6844], ["O", 0.488, 0.5075, 0.5302], ["O", 0.7807, 0.2922, 0.6399], ["O", 0.5443, 0.1463, 0.8104], ["O", 0.4613, 0.8259, 0.8931], ["Zr", 0.8031, 0.7827, 0.9352], ["O", 0.751, 0.5047, 0.5771], ["N", 0.1428, 0.5727, 0.6232], ["Zr", 0.4397, 0.012, 0.8225], ["O", 0.7604, 0.4322, 0.7334], ["Zr", 0.6108, 0.9909, 0.6399], ["Zr", 0.6153, 0.6743, 0.7898], ["O", 0.1225, 0.3619, 0.6034], ["Zr", 0.0289, 0.2729, 0.564], ["Zr", 0.6236, 0.0545, 0.9221], ["N", 0.2123, 0.1966, 0.8953], ["Zr", 0.2812, 0.3696, 0.7418], ["O", 0.3572, 0.7455, 0.6309], ["O", 0.1768, 0.055, 0.8147], ["O", 0.5571, 0.6704, 0.852], ["O", 0.7278, 0.0137, 0.769], ["O", 0.0673, 0.7819, 0.7653], ["Zr", 0.6267, 0.9002, 0.7423], ["O", 0.5752, 0.5817, 0.7426], ["N", 0.8171, 0.1806, 0.713], ["Zr", 0.1961, 0.5538, 0.8355], ["Zr", 0.125, 0.3387, 0.9049], ["O", 0.1378, 0.7978, 0.6032], ["O", 0.0492, 0.4965, 0.808], ["O", 0.3591, 0.4827, 0.6116], ["O", 0.1633, 0.9222, 0.9295], ["O", 0.758, 0.5162, 0.6587], ["O", 0.9086, 0.6993, 0.5871], ["O", 0.9041, 0.0106, 0.5534], ["O", 0.2256, 0.3865, 0.8552], ["Zr", 0.4268, 0.3903, 0.5656], ["O", 0.2223, 0.7022, 0.8117], ["O", 0.8667, 0.3961, 0.8085], ["O", 0.3957, 0.2721, 0.6251], ["O", 0.8721, 0.8422, 0.9877], ["O", 0.4319, 0.4333, 0.7431], ["O", 0.7188, 0.5822, 0.8196], ["N", 0.0796, 0.6765, 0.9621], ["N", 0.5829, 0.9904, 0.8624], ["Zr", 0.8925, 0.0649, 0.7489], ["Zr", 0.3385, 0.9142, 0.9193], ["Zr", 0.1804, 0.0998, 0.7541], ["O", 0.9046, 0.7269, 0.8279], ["O", 0.2468, 0.1284, 0.6971], ["O", 0.9053, 0.8626, 0.6321], ["O", 0.3475, 0.8732, 0.8161], ["O", 0.0021, 0.0563, 0.8837], ["Zr", 0.4192, 0.3931, 0.665], ["Zr", 0.8958, 0.7757, 0.7723], ["O", 0.9144, 0.8892, 0.7218], ["O", 0.9513, 0.7996, 0.9103], ["Zr", 0.0205, 0.3386, 0.7905], ["N", 0.9193, 0.1834, 0.7915], ["N", 0.4122, 0.3115, 0.9479], ["O", 0.7313, 0.9575, 0.5957], ["O", 0.9702, 0.1698, 0.6224], ["O", 0.8638, 0.8526, 0.5091], ["O", 0.0798, 0.8595, 0.8528], ["O", 0.4715, 0.0555, 0.6059], ["Zr", 0.1705, 0.4882, 0.5652], ["N", 0.6238, 0.2468, 0.741], ["O", 0.6905, 0.1523, 0.5399], ["O", 0.2333, 0.4429, 0.932], ["O", 0.6952, 0.4496, 0.9356], ["Zr", 0.5796, 0.6442, 0.5497], ["O", 0.4441, 0.6867, 0.7885], ["Zr", 0.8798, 0.5219, 0.7034], ["Zr", 0.5702, 0.2947, 0.8454], ["Zr", 0.1185, 0.1127, 0.6573], ["O", 0.9454, 0.4231, 0.6593], ["O", 0.2437, 0.0776, 0.6208], ["Zr", 0.5322, 0.7124, 0.65], ["O", 0.3112, 0.9118, 0.5675], ["O", 0.7164, 0.1374, 0.9641], ["O", 0.0589, 0.536, 0.7095], ["O", 0.6407, 0.6099, 0.4918], ["O", 0.8963, 0.6159, 0.7571], ["N", 0.2611, 0.4414, 0.6878], ["Zr", 0.664, 0.2159, 0.6805], ["Zr", 0.4004, 0.5959, 0.7415], ["O", 0.6947, 0.7383, 0.6523], ["O", 0.0571, 0.2227, 0.9495], ["O", 0.0868, 0.2697, 0.6771], ["N", 0.1763, 0.2713, 0.7768], ["Zr", 0.1093, 0.4302, 0.6609], ["O", 0.1196, 0.9504, 0.6567], ["O", 0.2724, 0.0706, 0.9543], ["Zr", 0.0333, 0.7057, 0.628], ["O", 0.4847, 0.7621, 0.5379], ["Zr", 0.1153, 0.776, 0.9077], ["O", 0.7211, 0.7379, 0.5563], ["O", 0.811, 0.0456, 0.8633], ["O", 0.2709, 0.7829, 0.8911], ["Zr", 0.6158, 0.8214, 0.8711], ["Zr", 0.1411, 0.648, 0.7393], ["O", 0.6152, 0.8311, 0.8073], ["Zr", 0.5429, 0.1586, 0.5643], ["Zr", 0.8112, 0.8251, 0.6782], ["Zr", 0.2508, 0.896, 0.6221], ["N", 0.0431, 0.0673, 0.7201], ["O", 0.7754, 0.8441, 0.8757], ["N", 0.698, 0.9385, 0.6883], ["O", 0.8907, 0.6646, 0.6683], ["N", 0.2832, 0.6875, 0.7139], ["O", 0.1305, 0.1963, 0.5323], ["O", 0.2529, 0.5211, 0.7704], ["N", 0.8461, 0.5459, 0.8812], ["O", 0.8415, 0.3451, 0.9844], ["O", 0.8538, 0.6353, 0.9585], ["Zr", 0.1226, 0.0874, 0.9239], ["O", 0.5115, 0.7913, 0.7133], ["N", 0.5173, 0.0217, 0.5275], ["Zr", 0.3758, 0.1719, 0.9187], ["O", 0.6227, 0.3823, 0.7985], ["O", 0.9135, 0.9321, 0.7991], ["O", 0.0887, 0.7451, 0.6867], ["N", 0.4794, 0.979, 0.7576], ["Zr", 0.6002, 0.4199, 0.7369], ["O", 0.6723, 0.6947, 0.9154], ["Zr", 0.0768, 0.8946, 0.7119], ["Zr", 0.7735, 0.629, 0.6139], ["Zr", 0.7373, 0.286, 0.9392], ["Zr", 0.3869, 0.7145, 0.8489], ["Zr", 0.4902, 0.1567, 0.7446], ["Zr", 0.9208, 0.2681, 0.6757], ["Zr", 0.3731, 0.8781, 0.7265], ["Zr", 0.4635, 0.9023, 0.5639], ["O", 0.8478, 0.268, 0.9013], ["O", 0.036, 0.2874, 0.8542], ["O", 0.5749, 0.3311, 0.5811], ["O", 0.6974, 0.9193, 0.9445], ["O", 0.6656, 0.1362, 0.6194], ["O", 0.016, 0.4301, 0.941], ["Zr", 0.6777, 0.5548, 0.8842], ["O", 0.3498, 0.0318, 0.8752], ["Zr", 0.3773, 0.1302, 0.655]]}, "definitions": "The barrier for holes is the channel's valence edge less the insulator's, and that for electrons is the insulator's conduction edge less the channel's. By our own rule, the glass's valence edge passes over one filled level for every 20 anions, which in oxides usually puts it 0.2 to 0.7 eV under the highest, and with nitrogen can put it further. Its conduction edge passes over up to as many empty levels that are spread over fewer than ten atoms.", "notes_on_the_results": {"caveats": ["The channel has next to no gap in this calculation, and any that the real one has would lower the barrier for electrons."]}, "run_times": ["r²SCAN and HSE06 on the channel's crystal in our DFT code (8 atoms): 296 s on 16 vCPUs (Intel Xeon).", "melt, quench and vibrations of the glass with PET-MAD, 6 runs (101 atoms): 2,112 to 2,162 s each on 4 vCPUs (AMD EPYC).", "r²SCAN relaxation of the glass in our DFT code, 6 runs (101 atoms): 88 to 740 s each on 16 vCPUs (AMD EPYC).", "levels of the glass in our DFT code, once with HSE06 and twice with dielectric-dependent PBE0, 6 runs (101 atoms): 194 to 850 s each on 16 vCPUs (AMD EPYC, Intel Xeon).", "melt and quench of the insulator on the channel with PET-MAD, 10 runs (265 atoms): 562 to 1,323 s each on 16 vCPUs (AMD EPYC, Intel Xeon).", "r²SCAN relaxation of the stack in our DFT code, 10 runs (265 atoms): 295 to 1,290 s each on 16 vCPUs (AMD EPYC, Intel Xeon)."]}